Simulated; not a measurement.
{"formula": "Hf3CTe", "space_group": "Cmcm", "property": "relaxed structure and formation energy", "method": {"name": "r²SCAN", "program": "dft", "known_error": "On compounds other than oxides and halides in our tests, it missed measured formation enthalpies by 0.06 eV per atom and volumes by 1.6% on average. Its competing phases and elements may have used any of our builds. Put on one zero, their energies agreed within 0.13 meV per atom in nine of ten, but about one magnetic run in fifty ended in another state."}, "notes": ["A learned potential took the relaxation's first steps, and DFT finished it. No distortion of lower symmetry was looked for, except any that an order of spins or orbitals brings, so the crystal may be unstable against one.", "The values with spin–orbit coupling rest on a further run, with no atom moved. All the others leave it out.", "The hull is built from a list of measured and predicted phases of these elements, in the same method. Most of those were relaxed by a learned potential and then loosely by DFT, which in a few left the potential's cell as it was.", "In our tests the cohesive energies of 22 transition metals missed by 0.4 eV per atom on average, and a compound carries its elements' errors in proportion.", "The states at the Fermi level are averaged over about 0.1 eV.", "A label such as Hf1 counts that element's sites, in the structure's order.", "Our list of phases has no other structure of this formula, so none was compared."], "values": {"formation_energy_eV_per_atom": -0.763, "energy_above_hull_meV_per_atom": 51, "cohesive_energy_eV_per_atom": 6.56, "band_gap_eV": 0.0, "states_at_fermi_level_per_eV_per_atom": 0.26, "unenhanced_sommerfeld_coefficient_mJ_per_K2_per_mol_of_atoms": 0.61, "density_g_per_cm3": 12.38, "volume_Å3_per_atom": 18.11, "magnetic_order": "none", "formation_energy_with_spin_orbit_eV_per_atom": -0.761, "band_gap_with_spin_orbit_eV": 0.0, "states_at_fermi_level_with_spin_orbit_per_eV_per_atom": 0.27, "dimensions_of_bonding": 3, "is_polar": false, "nearest_neighbours_Å": {"Hf–C": 2.26, "Hf–Te": 2.89}, "neighbours": {"Hf1": "2 C at 2.26 Å (153° apart), 2 Te at 2.89 Å and 10 Hf (4 at 3.16, 4 at 3.31 and 2 at 3.47 Å) [1 more Te at 3.63 Å]", "Hf2": "2 C at 2.31 Å (97° apart), 3 Te (2 at 2.95 and 1 at 3.00 Å) and 10 Hf at 3.05 to 3.62 Å", "C": "6 Hf (2 at 2.26 and 4 at 2.31 Å)", "Te": "8 Hf (2 at 2.89, 4 at 2.95 and 2 at 3.00 Å)"}, "lowest_mixture_of_other_formulas": [{"formula": "Hf3C2", "space_group": "Fddd", "share_of_atoms": 0.5, "formation_energy_eV_per_atom": -0.929, "structure_is_from": "Alexandria"}, {"formula": "Hf3Te2", "space_group": "I4/mmm", "share_of_atoms": 0.5, "formation_energy_eV_per_atom": -0.698, "structure_is_from": "the Materials Project"}], "energy_above_that_mixture_meV_per_atom": 51}, "structure": {"cell": {"a": 3.471, "b": 11.883, "c": 8.779}, "sites": [["Hf", "4c", 0, 0.0451, 0.25], ["Hf", "8f", 0, 0.3776, 0.0531], ["C", "4a", 0, 0, 0], ["Te", "4c", 0, 0.7396, 0.25]], "relaxed_in": "r²SCAN", "before_relaxation": {"source": "a calculated one from the Alexandria database", "space_group": "Cmcm", "cell": {"a": 3.478, "b": 11.952, "c": 8.812}, "sites": [["Hf", "4c", 0, 0.0449, 0.25], ["Hf", "8f", 0, 0.3785, 0.0528], ["C", "4a", 0, 0, 0], ["Te", "4c", 0, 0.7398, 0.25]]}}, "notes_on_the_results": {"notes": ["Through its 2 C and 2 Te, Hf1 shares edges with 6 Hf, and corners with 12 Hf (Hf–C/Te–Hf 74 to 180°). Through its 2 C and 3 Te, Hf2 shares edges with 9 Hf, and corners with 13 Hf (Hf–C/Te–Hf 87 to 180°).", "The formation energy is relative to hcp Hf, graphite and trigonal Te.", "No lower state came from starting with parallel spins.", "Its electrons could fill whole bands, but these overlap the next by at least 0.73 eV."]}, "run_times": {"relaxation_and_ground_state": ["The learned potential PET-MAD, first guess at the structure, which DFT may not use (10 atoms): 10 s on 4 vCPUs (Intel Xeon).", "r²SCAN single point, 5 runs (10 atoms): from 12 s (160 k-points, light settings) to 36 s (576 k-points) on 4 vCPUs (Intel Xeon), summing to 1.9 min.", "r²SCAN relaxation (10 atoms, 288 k-points, 6 steps): 8 s on 16 vCPUs (AMD EPYC).", "r²SCAN single point with band energies, 2 runs (10 atoms, 288 k-points): 18 s (bands at 701 k-points) and 25 s (bands at 242 k-points) on 16 vCPUs.", "r²SCAN single point with band energies, 2 runs (10 atoms, 288 k-points): 23 s (bands at 19 k-points) and 24 s (bands at 16 k-points) on 4 vCPUs (Intel Xeon).", "r²SCAN single point with density of states (10 atoms, 108 k-points, 864-point k-mesh for the density of states): 6 s on 16 vCPUs (AMD EPYC).", "r²SCAN+SOC single point with density of states (10 atoms, 108 k-points, 864-point k-mesh for the density of states): 26 s on 16 vCPUs (AMD EPYC).", "Together these used 34 vCPU-minutes."]}}